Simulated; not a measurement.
{"formula": "Hf2PdGa", "space_group": "P4/mmm", "property": "optical response and colour of a metal", "method": {"name": "r²SCAN", "program": "dft", "known_error": "In our tests on 21 metals, its reflectance near 633 nm missed the measured one by 4 percentage points in the median, but by 19 to 28 in copper, TiN and AuAl₂, and in an earlier test by 38 in VN."}, "notes": ["The spectrum is that of independent particles, without local fields or spin–orbit coupling. The free electrons' damping isn't calculated, but taken as 0.1 eV. The transitions between bands are smeared by 0.1 eV, and their lifetimes, which would smooth peaks and dips, are left out.", "A reflectance is a flat surface's at normal incidence, and the colour is that of its mirror reflection in daylight. They and ε are means over polarisations. The film is free-standing and has that mean ε, and the sunlight is AM1.5G. The sphere is far smaller than the wavelength, and a value for a range is a mean over photon energy.", "The lowest plasmon is taken as the first energy at which ε₁ rises through zero with an ε₂ under 2, or under 5 if that zero is sharp. The strongest peak of energy loss can lie far higher. Over 8 eV ε₁ often grazes zero, so the plasmon can be many eV wide, and another zero could have counted. Its energy hasn't been tested against measurement."], "values": {"unscreened_plasma_energy_of_free_electrons_eV": 4.47, "least_unscreened_plasma_energy_over_polarisations_eV": 3.85, "polarisation_of_plasmon_and_onset": "across c", "lowest_plasmon_eV": 14.66, "interband_onset_eV": null, "reflectance_percent": {"450 nm": 48, "550 nm": 53, "633 nm": 53, "650 nm": 54}, "permittivity_at_633_nm": {"ε1": -0.18, "ε2": 19}, "interband_ε2": {"0.5 eV": 61, "0.75 eV": 53, "1 eV": 29, "1.25 eV": 20, "1.5 eV": 29, "2 eV": 18, "3 eV": 14, "5 eV": 9.0}, "plasmonic_quality_−ε1/ε2_at_633_nm": 0.01, "colour_CIELAB": {"L*": 78, "a*": -2, "b*": 4, "C*": 5}, "sunlight_absorbed_by_an_opaque_piece_percent": 42, "daylight_through_a_10_nm_film_percent": 24, "width_of_hyperbolic_range_eV": 0.0, "absorption_of_a_small_sphere_in_water_um2_per_um3": {"400 to 700 nm": 16, "700 to 1350 nm": 5.5}, "mean_interband_ε2_from_800_to_2500_nm": 36}, "structure": {"cell": {"a": 3.039, "c": 7.739}, "sites": [["Hf", "2g", 0, 0, 0.2478], ["Pd", "1c", 0.5, 0.5, 0], ["Ga", "1d", 0.5, 0.5, 0.5]], "relaxed_in": "r²SCAN", "starting_structure": "a calculated one from the Alexandria database"}, "ground_state": {"method": "r²SCAN", "program": "dft", "energy_above_hull_meV_per_atom": 127, "magnetic_order": "none"}, "notes_on_the_results": {"notes": ["The free electrons' plasma energy is 4.47 eV (4.8 across c and 3.9 along c). The plasmon is given for light polarised across c, where the crystal conducts best. That polarisation's ε₁ first rises through zero at 1.27 eV, but with an ε₂ of 18 that is too damped to count as a plasmon. The lowest zero that is sharp, or has little loss, is the plasmon at 14.66 eV.", "Up to 8 eV, the mean ε₂ of the transitions between bands has a local peak of 30 at 1.6 eV. For light polarised across c, the ε₂ of the transitions between bands is already over 1 at 0.3 eV, the lowest energy that is looked at, so no onset is given. A clear window, in which it stays under 1 just above the plasmon, is looked for only where the plasmon lies under 5 eV.", "The absorption of a small sphere of it in water has no strong, clear peak between 0.5 and 5 eV, but rises to 52 μm² per μm³ by 5 eV. The sphere's plasmon needs ε₁ near −3.5 and a small ε₂.", "From 3.36 eV to 5.69 eV, ε₁ is negative for one polarisation and positive for another, and that is the widest of several such stretches. But to count as hyperbolic it has to be larger in size than ε₂ in both, and no such range is 0.05 eV wide. Within that stretch it comes nearest at 4.96 eV, where ε is −4.2 + 9.0i across c and 5.2 + 9.7i along c."]}, "run_times": {"this_property": ["r²SCAN single point with independent-particle optics (4 atoms, 784 k-points, 196-point k-mesh for the optics, 81 bands, k·p interpolation between the k-points): 47 s on 4 vCPUs (Intel Xeon)."]}}